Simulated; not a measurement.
{"formula": "BaHgSe2", "space_group": "Pmc2_1", "property": "relaxed structure and ground state", "method": {"name": "PBEsol", "program": "dft", "in_general": "The crystal is relaxed with density functional theory in a plane-wave PAW code, using PBEsol, a GGA functional, with spin. DFT starts from a learned potential's guess (PET-MAD or PET-OMat) where that lies near the starting structure, and from the starting structure too where the guess goes far. A few collinear magnetic orders are tried wherever a moment survives, and the relaxation keeps the starting symmetry unless such an order lowers it. All this is at 0 K, for perfectly ordered crystals, without zero-point energy, spin–orbit coupling, a Hubbard U or long-range dispersion forces."}, "values": {"volume_Å3_per_atom": 30.25, "density_g_per_cm3": 6.81, "formation_energy_eV_per_atom": -1.174, "band_gap_eV": 0.85, "least_direct_gap_eV": 0.9, "magnetic_order": "none"}, "structure": {"cell": {"a": 4.356, "b": 14.752, "c": 7.532}, "sites": [["Ba", "2a", 0, 0.1013, 0], ["Ba", "2a", 0, 0.3918, 0.3197], ["Hg", "2b", 0.5, 0.1433, 0.511], ["Hg", "2b", 0.5, 0.351, 0.8392], ["Se", "2a", 0, 0.2279, 0.6244], ["Se", "2b", 0.5, 0.0166, 0.2745], ["Se", "2b", 0.5, 0.2592, 0.1146], ["Se", "2b", 0.5, 0.4715, 0.6096]], "relaxed_in": "PBEsol", "starting_structure": "a measured one from the Crystallography Open Database", "before_relaxation": {"space_group": "Pmc2_1", "cell": {"a": 4.358, "b": 14.881, "c": 7.59}, "sites": [["Ba", "2a", 0, 0.1017, 0], ["Ba", "2a", 0, 0.3917, 0.322], ["Hg", "2b", 0.5, 0.1423, 0.5058], ["Hg", "2b", 0.5, 0.3504, 0.8371], ["Se", "2a", 0, 0.2247, 0.6183], ["Se", "2b", 0.5, 0.0166, 0.2766], ["Se", "2b", 0.5, 0.2608, 0.1106], ["Se", "2b", 0.5, 0.4703, 0.612]]}}, "measured": ["Measured at 153 K: a = 4.358 Å, b = 14.881 Å and c = 7.590 Å (Li et al., Journal of the American Chemical Society, 2016; COD 4125072). The relaxed volume is 1.7% smaller. In the measured cell, the relaxed fractional coordinates put every atom within 0.06 Å of its measured place."], "notes_on_the_results": {"notes": ["Relaxed BaHgSe₂: space group Pmc2_1, 16 atoms in the primitive cell, 30.25 Å³ per atom, 6.81 g/cm³", "Neighbours: Ba1 has 7 Se at 3.25 to 3.39 Å. Ba2 has 7 Se at 3.30 to 3.36 Å. Hg1 has 4 Se (1 at 2.58, 2 at 2.65 and 1 at 3.08 Å) [HgSe₄, with angles of 84, 99, 110 and 124°; 1 more Se at 3.44 Å]. Hg2 has 5 Se (2 at 2.48, 2 at 3.26 and 1 at 3.32 Å, the nearest two 167° apart). Se1 has 4 Hg (2 at 2.65 and 2 at 3.26 Å, the nearest two 110° apart) and 2 Ba at 3.33 and 3.39 Å. Se2 and Se4 have 2 Hg (1 at 2.48 to 2.58 and 1 at 3.08 to 3.32 Å) and 4 Ba at 3.25 to 3.36 Å. Se3 has 1 Hg at 2.48 Å and 4 Ba (2 at 3.30 and 2 at 3.31 Å). The shortest Hg–Hg distance is 3.94 Å.", "Formation energy: −1.174 eV per atom, from bcc Ba (space group Im-3m), solid Hg (space group R-3m) and trigonal Se (space group P3_121).", "Magnetism: no moments survive from a start with parallel spins.", "Band gap (PBEsol): 0.85 eV, indirect, from a point near k = (0.05, 0, 0) to the zone-boundary point k = (0, 0.5, 0). At their nearest, the two edges' k-points lie 0.22 Å⁻¹ apart. The least direct gap is 0.90 eV, at the zone-boundary point k = (0, 0.5, 0). Here k is in the reciprocal axes of the conventional cell."]}, "run_times": {"this_calculation": ["PBEsol single point, 2 runs (16 atoms): 29 s (24 k-points, spin-polarised) and 33 s (80 k-points) on 4 vCPUs (AMD EPYC).", "PBEsol relaxation (16 atoms, 24 k-points, 7 steps): 31 s on 4 vCPUs (AMD EPYC).", "PBEsol single point with band energies (16 atoms, 60 k-points, bands at 76 k-points): 30 s on 16 vCPUs (AMD EPYC).", "PBEsol single point with band energies, 2 runs (16 atoms, 60 k-points): 39 s (bands at 17 k-points) and 81 s (bands at 16 k-points) on 4 vCPUs.", "Together these used 22 vCPU-minutes."]}}